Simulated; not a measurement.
{"formula": "KSiF5", "space_group": "Imm2", "property": "orbital make-up of the electronic states", "method": {"name": "r²SCAN, with Löwdin's projections of the states", "program": "our DFT code", "known_error": "In our tests on 61 crystals, our DFT code and VASP agreed within 0.05 eV on a centre and 1 point on a share nine times in ten, but another choice of orbitals often changes a share by 10 to 60% of itself, and typically moves a centre by 0.1 eV, or by 0.3 for an early metal's d and 0.7 for a metal's p."}, "notes": ["Our DFT code projects the states on free atoms' orbitals, made orthogonal by Löwdin's method, and our own script averages over energy, so counts and shares are approximate.", "A shell's centre is the mean energy of the middle 80% of its filled states, over all its element's atoms, and its marks are the means around their 10% and 90% points. Its count includes its share of the bonds, so a formally empty shell has one too.", "What a shell has below the lowest energy that is counted, as in the 2s bands of N, O and F, is left out, so its count can be short.", "Energies are from the valence-band top, and states are counted down to −12 eV, or −17 for K 3p. A shell may have gaps between its marks, so its centre is a mean and needn't be a level. Weight in a distant band can pull a mark far out, and the centre too.", "The shares of the highest filled and the lowest empty state are means over any states that are degenerate with them. Those within 0.3 eV can differ, since a flatter band nearby can outweigh that state.", "The remaining notes are on the crystal's structure and ground state.", "The gap of a halide in r²SCAN is typically 25 to 35% too narrow, by our tests."], "caution": "Some of these results are doubtful; see the notes after them.", "structure": {"cell": {"a": 6.242, "b": 8.202, "c": 4.576}, "sites": [["K", "2a", 0, 0, 0], ["Si", "2b", 0, 0.5, 0.0197], ["F", "2b", 0, 0.5, 0.3718], ["F", "4c", 0.2326, 0, 0.5008], ["F", "4d", 0, 0.3179, 0.8811]], "relaxed_in": "r²SCAN", "starting_structure": "a calculated one from the Alexandria database"}, "values": {"filled_shells": {"K 3p": {"electrons_per_atom": 6.0, "centre_eV": -9.15, "lower_mark_eV": -9.2, "upper_mark_eV": -9.1}, "Si 3p": {"electrons_per_atom": 0.6, "centre_eV": -3.84, "lower_mark_eV": -4.3, "upper_mark_eV": -2.3}, "F 2p": {"electrons_per_atom": 5.7, "centre_eV": -2.1, "lower_mark_eV": -4.5, "upper_mark_eV": -0.5}}, "shares_within_0.3_eV_of_the_valence_band_top_percent": {"F 2p": 100}, "shares_within_0.3_eV_of_the_conduction_band_bottom_percent": {"F 2p": 3, "Si 3p": 1, "the rest": 97}, "shares_of_the_highest_filled_state_percent": {"F 2p": 100}, "shares_of_the_lowest_empty_state_percent": {"F 2p": 2, "the rest": 98}}, "ground_state": {"method": "r²SCAN", "program": "our DFT code", "energy_above_hull_meV_per_atom": 35, "magnetic_order": "none"}, "notes_on_the_results": {"notes": ["The highest energy at which K 3p holds most of the states is −9.04 eV, and the next band begins 2.90 eV above that.", "The rest of the states lies in shells that aren't named, such as most elements' outer s, or in no orbital, as between the atoms. At the conduction-band bottom it is so large that the named shells are a poor description. Most metals' empty p shells aren't projected on, so their neighbours' counts and shares take in part of that weight."]}, "run_times": {"this_property": ["Our DFT code, r²SCAN single point with density of states (7 atoms, 7×7×7 k-mesh, 15×15×15 k-mesh for the density of states): 34 s on 16 vCPUs (Intel Xeon)."]}}